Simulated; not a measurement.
{"formula": "CaMnOS", "space_group": "Pnma", "property": "relaxed structure and formation energy", "method": {"name": "r²SCAN", "program": "dft", "known_error": "On compounds other than oxides and halides in our tests, it missed measured formation enthalpies by 0.06 eV per atom and volumes by 1.6% on average. Its competing phases and elements may have used any of our builds. Put on one zero, their energies agreed within 0.13 meV per atom in nine of ten, but about one magnetic run in fifty ended in another state."}, "notes": ["A learned potential took the relaxation's first steps, and DFT finished it. No distortion of lower symmetry was looked for, except any that an order of spins or orbitals brings, so the crystal may be unstable against one.", "The hull is built from a list of measured and predicted phases of these elements, in the same method. Most of those were relaxed by a learned potential and then loosely by DFT, which in a few left the potential's cell as it was.", "In our tests the cohesive energies of 22 transition metals missed by 0.4 eV per atom on average, and a compound carries its elements' errors in proportion.", "Our list of phases has no other structure of this formula, so none was compared.", "Its gap is called direct or indirect in the zone of the magnetic cell, which is twice as large as the crystal's primitive cell and folds its bands.", "r²SCAN can choose the wrong magnetic order, or give one to a crystal that really has none."], "caution": "Some of these results are doubtful; see the notes after them.", "values": {"formation_energy_eV_per_atom": -2.205, "energy_above_hull_meV_per_atom": 0, "cohesive_energy_eV_per_atom": 4.98, "band_gap_eV": 2.69, "gap_is_direct": false, "least_direct_gap_eV": 2.84, "density_g_per_cm3": 3.28, "volume_Å3_per_atom": 18.1, "magnetic_order": "antiferromagnetic", "kind_of_order_is_decided_in_this_method": true, "net_moment_μB_per_formula_unit": 0.0, "dimensions_of_bonding": 3, "is_polar": false, "nearest_neighbours_Å": {"Mn–O": 1.95, "Ca–O": 2.29, "Mn–S": 2.44}, "neighbours": {"Ca": "2 O at 2.29 Å (111° apart) and 4 S (1 at 2.84, 1 at 2.92 and 2 at 2.93 Å) [CaO₂S₄ octahedron, angles 80 to 111°]", "Mn": "2 O at 1.95 and 2.00 Å (122° apart) and 2 S at 2.44 Å [MnO₂S₂ tetrahedron, angles 101 to 122°]", "O": "2 Mn at 1.95 and 2.00 Å (112° apart) and 2 Ca at 2.29 Å", "S": "2 Mn at 2.44 Å (101° apart) and 4 Ca (1 at 2.84, 1 at 2.92 and 2 at 2.93 Å)"}, "shortest_distances_of_other_pairs_Å": {"Mn–Mn": 3.28, "Ca–Mn": 3.32, "Ca–Ca": 3.77}, "lowest_mixture_of_other_formulas": [{"formula": "CaS", "space_group": "Fm-3m", "share_of_atoms": 0.5, "formation_energy_eV_per_atom": -2.461, "structure_is_from": "the Materials Project"}, {"formula": "MnO", "space_group": "I-4m2", "share_of_atoms": 0.5, "formation_energy_eV_per_atom": -1.911, "structure_is_from": "our own calculations"}], "energy_above_that_mixture_meV_per_atom": -19}, "structure": {"cell": {"a": 5.754, "b": 3.765, "c": 13.37}, "sites": [["Ca", "4c", 0.2503, 0.25, 0.0856], ["Mn", "4c", 0.3421, 0.25, 0.8091], ["O", "4c", 0.1879, 0.25, 0.679], ["S", "4c", 0.257, 0.25, 0.4174]], "relaxed_in": "r²SCAN", "before_relaxation": {"source": "a calculated one from the Open Quantum Materials Database", "space_group": "Pnma", "cell": {"a": 5.785, "b": 3.782, "c": 13.621}, "sites": [["Ca", "4c", 0.2422, 0.25, 0.0856], ["Mn", "4c", 0.3483, 0.25, 0.8123], ["O", "4c", 0.2045, 0.25, 0.6782], ["S", "4c", 0.2523, 0.25, 0.4218]]}}, "notes_on_the_results": {"notes": ["Through its 2 O and 4 S, Ca shares edges with 6 Ca and 3 Mn, and corners with 2 Ca (Ca–S–Ca 178°) and 6 Mn. Through its 2 O and 2 S, Mn shares edges with 3 Ca, and corners with 6 Ca and 4 Mn (Mn–O/S–Mn 101 to 112°).", "The formation energy is relative to fcc Ca, antiferromagnetic δ-Mn (lower in r²SCAN than its usual form), O₂ molecules and orthorhombic S₈.", "The MnO in the mixture lies 37 meV per atom below its usual form, which is in space group Fm-3m (COD 9006658).", "Without a U, the gap in r²SCAN of a compound with moments on an open d shell can be several times too narrow."]}, "run_times": {"relaxation_and_ground_state": ["The learned potential PET-OMat, first guess at the structure, which DFT may not use (16 atoms): 8 s on 4 vCPUs (Intel Xeon).", "r²SCAN single point, 7 runs (16 atoms, spin-polarised): from 13 s (30 k-points) to 30 s (32 k-points, light settings) on 4 vCPUs (AMD EPYC), summing to 2.2 min.", "r²SCAN single point, 7 runs (spin-polarised): from 8 s (32 atoms, 16 k-points, light settings) to 30 s (32 atoms, 80 k-points) on 16 vCPUs (AMD EPYC), summing to 96 s.", "r²SCAN relaxation, 2 runs (spin-polarised): 13 s (16 atoms, 30 k-points, 5 steps) and 21 s (32 atoms, 16 k-points, 6 steps) on 16 vCPUs (AMD EPYC).", "r²SCAN single point with band energies, 2 runs (32 atoms, 80 k-points, spin-polarised): 44 s (bands at 21 k-points) and 63 s (bands at 87 k-points) on 16 vCPUs (AMD EPYC).", "Together these used 72 vCPU-minutes."]}}